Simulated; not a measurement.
{"subject": "Diffusion of one Bi adatom on Ni(111)", "series": ["Adatoms on Ni(111), in which the adatom changes", "Bi adatoms on metals' close-packed faces, in which the substrate's metal changes"], "substrate": "The cell has Ni₆₄ and one adatom, in 10.05 × 10.05 Å at 60°, and is 22.0 Å high. It was cut from the fcc crystal (a = 3.554 Å in RPBE), with close-packed rows along x, and its lowest 32 atoms are held. In RPBE the slab's moments of over 0.3 μB are all parallel. The clean slab was relaxed in each semilocal method, also from one random shake, which found nothing lower by over 0.02 eV. No other reconstruction was tried, whatever the real face does.", "method": {"RPBE": "Plane-wave PAW in the DFT code, with a cutoff of 420 eV (the middle of a smooth one), 3 × 3 k-points centred on Γ, Gaussian smearing of 0.15 eV extrapolated to zero, and a dipole correction. Spin is collinear, with a free moment. Each site and saddle is converged to 0.03 eV/Å on DFT's own forces, and each saddle's DFT curvature along its path is negative or nearly zero, unless a doubt says otherwise. Forces had an SCF tolerance of 1e-6 eV an atom, which is looser than the default. Each energy had the default, and the program's search for lower electronic states. In a magnetic slab that search keeps the order of the slab's moments.", "r²SCAN+rVV10": "Converged in the same way at its own lattice constant (-2.5%), with a cutoff of 510 eV. Its points began at RPBE's, and it had no search of its own for other sites or paths.", "search": "The learned potential PET-OMat-S v1.0.0, corrected to this case's 12 RPBE points, proposed the structures. From 6 unlike places it found 2 sites and traced 1 path between sites, and 4 exchanges with one surface atom, of which DFT followed the lowest if it came within about 0.6 eV of the hops. Every energy here is DFT's, but which sites a saddle joins, and the stability of each point in other directions, rest on that corrected potential. An exchange that DFT didn't follow can still end far below the adatom's lowest site.", "left_out": "The energies have no zero-point or thermal part, and no spin–orbit coupling. The cell is neutral, and the surface has no defects but those named."}, "known_errors": ["Against 87 measured barriers on flat faces, mostly of metals, r²SCAN+rVV10's median error is 26% (0.08 eV), more often too high than too low, which misses our mark of 20%. Between cases that share an adatom or a substrate and differ by over 0.1 eV, it has the right order in 169 of 186 pairs, with a mean error of 47% of the mean difference. The measurements have errors too, and those of different laboratories sometimes differ severalfold. On the 67 that all three have, the median errors are 25% in r²SCAN+rVV10, 26% in PBEsol and 19% in RPBE.", "Against 26 measured adsorption energies of metal atoms, nearly all on metals, r²SCAN+rVV10's median error is 26% (0.53 eV; always guessing the measured median gives 15%), and it binds too strongly in 21. That misses our mark of 10%.", "A harder search from other starts, begun on another potential, was made for 24 random cases of this sort. It changed none of 31 barriers by over 0.03 eV, and 2 more had a value in only one of the searches. Rearranged structures are only met by chance, and it met one over 0.1 eV below the usual search's lowest in 1 of those cases. In one its lowest site was 1.6 eV (20%) higher.", "In 15 random cases on flat metals, two more layers with a finer k-mesh and more vacuum changed barriers by a mean of 0.01 eV (2% of their mean size) and at most 0.03 eV, and adsorption energies by a mean of 0.04 eV (1% or less of their mean size) and at most 0.14 eV. In 1 case the larger cell gave no barrier. In one more the two cells' lowest sites were unlike structures, 2.8 eV apart.", "In 11 random cases on flat metals, a wider cell changed barriers by a mean of 0.01 eV (3% of their mean size) and at most 0.07 eV, and adsorption energies by a mean of 0.04 eV (1% of their mean size) and at most 0.11 eV. In one more the two cells' lowest sites were unlike structures, 1.1 eV apart."], "meanings": "An adsorption energy is from the clean slab and the free atom, and is negative where the atom binds. A barrier for hopping is the highest saddle on the lowest route that was found from the adatom's lowest site to a copy of it, less that site's energy. A structure counts as rearranged, and not as a site, if an atom of the slab has left its place, or if the adatom lies over 2 Å below where it would touch the slab from above (by covalent radii).", "energies_eV": {"barrier for hopping, in the easiest direction": {"RPBE": 0.06, "r²SCAN+rVV10": 0.076}, "adsorption energy": {"RPBE": -3.156, "r²SCAN+rVV10": -3.815}}, "rates_per_second": {"about": "At 25, 100, 250 and 400 °C, for crossing one copy of that saddle from the site that its barrier counts from, by transition-state theory with no tunnelling or recrossing. Every method takes RPBE's prefactors, which treat the adatom alone, on a held slab, as a quantum harmonic oscillator. The prefactors haven't been checked against measurements, and an error of 0.1 eV in a barrier changes a rate 49-fold at 25 °C and 5.6-fold at 400 °C.", "hopping, in the easiest direction": {"prefactor": "1.0e12, 1.0e12, 1.0e12, 1.0e12 (from vibrations of 1.4, 1.4 and 3.6 THz at the site, and 1.8 and 3.7 THz across the saddle)", "RPBE": "9.9e10, 1.6e11, 2.7e11, 3.6e11", "r²SCAN+rVV10": "5.3e10, 9.7e10, 1.9e11, 2.8e11"}}, "routes_in_RPBE": {"barrier for hopping, in the easiest direction": "Routes of this height span the whole plane. On the corrected potential one of them has 2 moves, of 1.5 and 1.4 Å, and advances by (-1.3, 2.2) Å."}, "sites_and_saddles_in_RPBE": {"lowest site": {"place": "an fcc hollow (above no atom of the second layer)", "nearest_neighbours_A": "3 Ni at 2.58", "height_over_the_clean_slab's_outermost_atom_A": 2.11, "most_displaced_atom_of_the_slab": "Ni, by 0.05 Å", "adatom's_Bader_charge_e": 0.3, "adatom's_Hirshfeld_moment_muB_along_the_top_layer's": -0.02, "change_in_the_work_function_eV": -0.44, "atoms_around_the_adatom_A": "Bi 0.00 0.00 0.00; Ni 1.30 -0.74 -2.10; Ni -1.30 -0.74 -2.10; Ni 0.00 1.50 -2.10; Ni 0.00 -2.90 -2.08; Ni 2.52 1.46 -2.09; Ni -2.52 1.46 -2.09"}, "saddle of the hop": {"energy_over_the_lowest_site_eV": 0.06, "place": "a bridge", "nearest_neighbours_A": "1 Ni at 2.52, 1 Ni at 2.53, 1 Ni at 2.92, 1 Ni at 2.97", "height_over_the_clean_slab's_outermost_atom_A": 2.1, "most_displaced_atom_of_the_slab": "Ni, by 0.10 Å", "adatom's_Bader_charge_e": 0.29, "adatom's_Hirshfeld_moment_muB_along_the_top_layer's": -0.01, "change_in_the_work_function_eV": -0.44, "adatom's_rough_share_of_the_motion_along_the_path": 0.98, "atoms_around_the_adatom_A": "Bi 0.00 0.00 0.00; Ni 1.34 0.03 -2.14; Ni -1.35 0.03 -2.14; Ni 0.00 -2.12 -2.01; Ni 0.00 2.17 -2.02; Ni 2.53 -2.16 -2.10; Ni -2.53 -2.16 -2.10; Ni 2.53 2.22 -2.09; Ni -2.53 2.22 -2.09; Ni 0.00 -0.70 -4.13"}, "other site 1": {"energy_over_the_lowest_site_eV": 0.011, "place": "an hcp hollow (above an atom of the second layer)", "nearest_neighbours_A": "3 Ni at 2.58", "height_over_the_clean_slab's_outermost_atom_A": 2.11, "most_displaced_atom_of_the_slab": "Ni, by 0.06 Å", "adatom's_Bader_charge_e": 0.3, "adatom's_Hirshfeld_moment_muB_along_the_top_layer's": -0.02, "change_in_the_work_function_eV": -0.44, "atoms_around_the_adatom_A": "Bi 0.00 0.00 0.00; Ni 0.00 -1.50 -2.10; Ni 1.30 0.76 -2.10; Ni -1.30 0.76 -2.10; Ni 2.52 -1.45 -2.10; Ni -2.52 -1.45 -2.10; Ni 0.00 2.91 -2.10; Ni 0.00 0.00 -4.14"}}, "clean_surface": {"work_function_eV": {"RPBE": 4.86, "r²SCAN+rVV10": 4.98}, "top_layer's_d_band_centre_from_the_Fermi_level_eV": {"RPBE": {"Ni": -1.41}}, "largest_Hirshfeld_moment_of_an_atom_muB": {"RPBE": 0.71, "r²SCAN+rVV10": 0.84}}, "free_atom": {"moment_muB": {"RPBE": 3.0, "r²SCAN+rVV10": 3.0}}, "run_times": ["r²SCAN+rVV10 relaxation of a bulk metal in the DFT code (1 atoms): 9 s on 8 vCPUs (AMD EPYC).", "r²SCAN+rVV10 relaxation of a clean slab (64 atoms): 390 s on 16 vCPUs (AMD EPYC).", "RPBE relaxation of a bulk metal in the DFT code (1 atoms): 8 s on 8 vCPUs (AMD EPYC).", "RPBE relaxation of a clean slab, 2 runs (64 atoms): 31 to 157 s each on 16 vCPUs (AMD EPYC).", "search for sites and paths on the learned potential PET-OMat-S v1.0.0 (65 atoms): 101 s on 8 vCPUs (AMD EPYC).", "RPBE single points that steer the search in the DFT code, 3 runs (65 atoms): 55 to 153 s each on 16 vCPUs (AMD EPYC, Intel Xeon).", "search for sites and paths on the learned potential PET-OMat-S v1.0.0, corrected to the DFT points so far, 2 runs (65 atoms): 84 to 165 s each on 8 vCPUs (Intel Xeon).", "RPBE points that settle a minimum, and its search for lower states, in the DFT code, 2 runs (65 atoms): 174 to 276 s each on 16 vCPUs (AMD EPYC).", "RPBE points that settle a saddle, and its search for lower states, in the DFT code (65 atoms): 433 s on 16 vCPUs (Intel Xeon).", "RPBE single point of a clean slab, with the search for lower states, in the DFT code (64 atoms): 146 s on 16 vCPUs (AMD EPYC).", "RPBE states of a free atom in the DFT code (1 atoms): 14 s on 8 vCPUs (AMD EPYC).", "RPBE single points for the adatom's vibrations in the DFT code, 2 runs (65 atoms): 244 to 247 s each on 16 vCPUs (AMD EPYC).", "r²SCAN+rVV10 single point of a clean slab, with the search for lower states, in the DFT code (64 atoms): 299 s on 16 vCPUs (AMD EPYC).", "r²SCAN+rVV10 states of a free atom in the DFT code (1 atoms): 66 s on 8 vCPUs (AMD EPYC).", "r²SCAN+rVV10 points that settle a minimum, and its search for lower states, in the DFT code, 2 runs (65 atoms): 547 to 1,340 s each on 16 vCPUs (AMD EPYC, Intel Xeon).", "r²SCAN+rVV10 points that settle a saddle, and its search for lower states, in the DFT code (65 atoms): 597 s on 16 vCPUs (AMD EPYC)."]}